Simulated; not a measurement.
{"defect": "one of the stack's own Si–Si bonds", "place": "1.6 Å into the Si from interface 1, stretched Si(001) under SiO₂", "stack": "SiO₂ on stretched Si(001)", "series": ["one of the bonds at site 89 in a stack of SiO₂ on Si(001) (model 3), and in stacks of the same bonding, by the stack's biaxial strain", "the bonds between two cations or two anions in one stack, in a stack of SiO₂ on stretched Si(001)"], "model": "The clean cell has 208 atoms and is 11.1 × 11.1 Å in the plane. It repeats 18 Å of Si and 12 Å of amorphous SiO₂, with no vacuum. In the plane the Si is stretched by 1.5% from r²SCAN's lattice constant (a = 5.444 Å), and the oxide with it. The film is one small, fully bonded network of about 2.1 g/cm³, which stands in for the glass. The channel's atoms with one, two and three bonds to O number 2, 5 and 2 at interface 1, and 2, 5 and 0 at interface 2. The cell has the bonds of a model of SiO₂ on Si(001). That is one of 48 networks that were annealed by switching bonds under a model of springs, with six H atoms on chosen sorts of site. The learned potential PET-MAD relaxed the lowest, and r²SCAN chose among eight for a low energy, a clean gap, a small field in the channel and a usual density. The cell was aged until 47 anneals and pushes with PET-MAD proposed nothing that r²SCAN put 0.01 eV lower. r²SCAN then relaxed its atoms and its period. A real interface has many local structures, and this is only one. The disorder of so small a cell leaves a built-in field of about 0.5 V/nm in the film, in HSE06, which shifts its levels with depth.", "method": "Plane-wave PAW DFT in our DFT code, with waves that fade out about a cutoff of 510 eV and end at 561, the one k-point (¼, ¼, ¼) and 0.01 eV of Gaussian smearing. The meta-GGA r²SCAN and the screened hybrid HSE06 each relaxed all the atoms, at a fixed lattice. The learned potential PET-MAD, which knows no charge, relaxed 44 starts near this site and proposed 11 forms. Rough neutral single points, and then the relaxed states' orbitals, suggested which charges could be stable with the Fermi level between about -1.6 and 2.5 eV on HSE06's scale below. No charge past ±4 was tried, nor past ±2 in a cell that differs from the clean one only by an O atom or an added H. r²SCAN relaxed the likeliest forms, and some that were built by rule, with the charge +2, +1 or 0. In each charge that it held, it also relaxed any new form among the lowest two that another learned potential found from those forms and 32 or more distortions. That search had two rounds, whose starts and forms are counted together, repeats included. The second had more and other distortions, and handed up to twice as many forms to r²SCAN. HSE06 relaxed the lowest of them and further starts, with the charge 0. Each charge's lowest state was then solved again, in every functional, with a free spin and a search for lower electronic states. A charge counts only if it stays at the defect. Its periodic images are removed by this study's own solution of Komsa and Pasquarello's model, with a Gaussian charge and a fitted dipole between layers of calculated permittivity, lined up at the far atoms. As a check, HSE06 relaxed each state again in a cell of twice the area, without that search. A layer's band edges are calculated apart, in the same functional on a k-mesh, and lined up by the potential at its inner atoms. They are the bulk material's, and lack a thin layer's confinement, though a monolayer's are those of the lone sheet. A crystal's have r²SCAN's shift from spin–orbit coupling, which nothing else has, and a glass's lie in the tails of its bands. No energy has vibrations or temperature.", "known_errors": "Against 10 measured levels of dangling bonds at Si and SiC under SiO₂, HSE06 was 0.58 eV off on average (28% of the gap). That failed our check, as it did no better between like cases than predicting no change. On Si its +1/0 levels were on average 0.31 eV too low (28%), and its 0/−1 levels 0.13 eV too high (12%). On SiC those of a C adatom over a second-layer C, which may not be the measured centre, were 2.01 eV too high (62%). Against 46 measured levels of main-group defects in bulk crystals, placed in the middle of such stacks' channels, HSE06 gave a value for 43, and was 0.13 eV off on average (7% of the gap). That missed our marks, but beat predicting no change between like cases. Against 24 measured levels of transition metals placed likewise, HSE06 was 0.18 eV off on average (13% of the gap). That passed our check. Against 9 measured levels in insulators, which are less surely assigned, HSE06 gave a value for 7, and was 0.54 eV off on average (8% of the insulator's calculated gap), mostly too low. That missed our marks, but beat predicting no change between like cases. Against 36 measured valence offsets at insulators, HSE06 was 0.73 eV off on average (36% of their size), mostly too low. That missed our marks, but beat predicting no change between like cases. HSE06's isotropic hyperfine couplings were a median of 22% from 9 measured ones. That missed our marks, but beat predicting no change between like cases. A 4×4 k-mesh moved r²SCAN's formation energies of seven defects by up to 0.03 eV (about 1%) in a stack on Si that is 12 Å wide, and a Si vacancy's by 0.18 eV (about 5%) in one of 11 Å. The search for forms had one round unless the method says two, and it can miss a lower one, above all in a glass. After one round, a harder search put some charge over 0.1 eV lower in r²SCAN in 18 of 70 random defects, by 0.55 eV on average (19% of those formation energies) and up to 1.3. After two, a third round did so in 8 of 50 others, by 0.47 eV on average (23% of those formation energies) and up to 1.0. A state with fewer than two unpaired electrons had our DFT code's light search for lower electronic states, and its standard one lowered none of 180 such states. In 139 defects, VASP's r²SCAN levels on the same structures differed by 0.02 eV on average (0.8% of the first layer's HSE06 gap).", "notes": ["The clean stack has this site as it stands, so the formation energies are only those of charging or reshaping it.", "Other charges were tried only in r²SCAN, which gave none that HSE06 took up. This cell can't show a shallow level."], "conventions": "Edges, levels and orbitals count from each functional's own valence edge of Si, where that layer comes nearest to the defect. A formation energy has the Fermi level there. Atoms keep their numbers in the clean stack. The near atoms' places count from the defect's centre, with z across the layers. Each is at its periodic image nearest that, so a bond may cross the cell's edge. An IAO charge is an atom's charge in our DFT code's intrinsic atomic orbitals.", "the_site_in_the_clean_stack_in_HSE06": {"atoms": [{"atom": "Si89", "bonds_angstrom": ["O 1.639", "Si 2.334", "Si 2.353", "Si 2.354"], "bond_angles_degrees": [100.5, 102.4, 105.7, 113.7, 114.1, 119.5], "iao_charge": 0.48}, {"atom": "Si104", "bonds_angstrom": ["O 1.642", "O 1.654", "Si 2.317", "Si 2.354"], "bond_angles_degrees": [106.0, 106.1, 107.6, 109.1, 110.2, 117.7], "iao_charge": 1.03}]}, "band_edges_eV": {"HSE06": {"Si": {"valence": 0.0, "conduction": 0.88}, "amorphous SiO₂": {"valence": -3.51, "conduction": 3.96}}, "HISS": {"Si": {"valence": 0.0, "conduction": 1.14}, "amorphous SiO₂": {"valence": -4.02, "conduction": 4.52}}, "TASK": {"Si": {"valence": 0.0, "conduction": 0.73}, "amorphous SiO₂": {"valence": -3.33, "conduction": 5.17}}, "r²SCAN": {"Si": {"valence": 0.0, "conduction": 0.51}, "amorphous SiO₂": {"valence": -2.93, "conduction": 3.43}}, "G₀W₀ from HSE06, in the bulk crystal, on HSE06's scale, with no like correction to the defect's levels": {"known_error": "G₀W₀'s edges aren't shown to be better than the hybrids'. It has no vertex terms or vibrations, its gap of Si is 1.41 eV, or 26% over the 1.12 measured at room temperature, and a start from r²SCAN made seven crystals' gaps 6 to 15% narrower.", "Si": {"valence": -0.55, "conduction": 0.61}}}, "lowest held charges as the Fermi level rises through the gap of Si": {"HSE06": ["0"], "HISS": ["0"], "TASK": ["0"], "r²SCAN": ["0"]}, "charge_states": [{"charge": "0", "formation_energy_eV": {"HSE06": 0.0, "HISS": 0.0, "r²SCAN": 0.0}, "in_HSE06": {"net_spin_moment_mu_B": 0, "atoms": [{"atom": "Si89", "bonds_angstrom": {"O107": 1.639, "Si83": 2.334, "Si86": 2.353, "Si104": 2.354}, "bond_angles_degrees": [100.5, 102.3, 105.6, 113.7, 114.1, 119.5], "iao_charge": 0.48, "iao_charge_in_the_clean_stack": 0.48}, {"atom": "Si104", "bonds_angstrom": {"O196": 1.642, "O144": 1.654, "Si96": 2.317, "Si89": 2.354}, "bond_angles_degrees": [105.9, 106.1, 107.7, 109.1, 110.2, 117.7], "iao_charge": 1.03, "iao_charge_in_the_clean_stack": 1.03}], "distances_across_the_defect_angstrom": {"Si89–Si104": 2.35}, "largest_move_of_a_host_atom_angstrom": {"within 5 Å": 0.0, "beyond": 0.0}, "included_correction_for_periodic_images_eV": 0.0, "near_atoms_angstrom": {"Si104": [-0.76, -0.51, 0.74], "Si89": [0.76, 0.51, -0.74], "O144": [-1.8, 0.66, 1.27], "O107": [1.82, 1.52, -0.01], "O196": [-0.15, -1.3, 2.04], "Si96": [-1.9, -2.1, -0.5], "Si86": [-0.52, 1.97, -2.06], "Si83": [2.24, -0.83, -1.96], "O197": [1.11, 1.93, 2.43], "Si97": [1.61, 2.69, 1.1], "Si101": [-2.88, 1.81, 0.76], "Si94": [-1.75, 3.35, -0.61], "Si131": [0.46, -2.62, 2.77], "Si87": [-3.28, -0.74, -1.87], "Si78": [-1.93, 0.6, -3.3], "Si75": [0.86, -2.19, -3.25], "Si103": [-3.26, -3.18, 1.1], "Si73": [0.96, 3.39, -3.25], "Si74": [3.67, 0.68, -3.14]}}, "change of HSE06's formation energy in a cell of twice the area, eV": 0.0, "higher_forms_without_the_electronic_search": {"r²SCAN": [{"eV_higher": 2.48, "net_spin_moment_mu_B": 0, "new_bonds_angstrom": {"Si78–Si89": 2.42, "Si86–O107": 1.67}, "broken_bonds_angstrom": {"Si78–Si86": 3.34, "Si89–O107": 2.77}}]}}], "charges_tried_and_not_held": {"r²SCAN": {"+2": "a hole lay in the stack's own filled states, wholly or in part", "+1": "a hole lay in the stack's own filled states, wholly or in part"}}, "run_times": ["r²SCAN relaxation in our DFT code, 10 runs (208 atoms): 33 to 360 s each on 16 vCPUs (AMD EPYC, Intel Xeon).", "search of the defect's forms with the learned potential PET-MAD, 2 runs (208 atoms): 261 to 344 s each on 16 vCPUs (AMD EPYC).", "r²SCAN single point with a search for lower states in our DFT code, 2 runs (208 atoms): 78 to 101 s each on 16 vCPUs (AMD EPYC).", "r²SCAN rough single points on the proposed forms in our DFT code, 3 runs (208 atoms): 20 to 75 s each on 16 vCPUs (AMD EPYC).", "relaxations with a learned potential, and not DFT, 2 runs (208 atoms): 7 to 9 s each on one shared H100.", "HSE06 relaxation in our DFT code, 2 runs (208 atoms): 215 to 287 s each on 16 vCPUs (AMD EPYC, Intel Xeon).", "HSE06 single point with a search for lower states in our DFT code, 2 runs (208 atoms): 25 to 26 s each on one H200.", "HISS single point with a search for lower states in our DFT code, 2 runs (208 atoms): 39 to 53 s each on one H200.", "TASK single point with a search for lower states in our DFT code, 2 runs (208 atoms): 73 to 74 s each on 16 vCPUs (AMD EPYC).", "HSE06 relaxation in our DFT code, 2 runs (416 atoms): 21 to 31 s each on one H200."]}